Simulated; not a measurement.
{"formula": "Ni2HfSn", "space_group": "Fm-3m", "property": "sound speeds, the Debye temperature, and rough estimates of the thermal conductivity", "method": {"name": "Christoffel's equation for sound, starting from the crystal as relaxed in LAK", "program": "VASP 6.6.1", "run_in": "LAK", "by_quantity": ["Debye temperature, longitudinal speed of sound, transverse speed of sound: LAK, from the elastic constants"], "in_general": "The elastic constants, from strained cells in the ground state's own method, give the speeds and the Debye temperature. Cahill's model gives the conductivity of a glass, and Slack's formula a rough one for the crystal, with no scattering calculated and the anharmonicity guessed from Poisson's ratio. In our test on 51 measured crystals, with r²SCAN's elastic constants, Slack's was typically off by a factor of 2.6, either way. The ground state's own program gives the stresses. Our own scripts fit the elastic constants to them, and apply the published formulas."}, "values": {"longitudinal_sound_speed_of_a_polycrystal_in_km/s": 4.63, "shear_sound_speed_of_a_polycrystal_in_km/s": 2.28, "Debye_mean_of_the_sound_speeds_in_km/s": 2.52, "highest_sound_speed_in_any_direction_in_km/s": 5.02, "lowest_sound_speed_in_any_direction_in_km/s": 1.65, "acoustic_impedance_of_a_polycrystal_in_MRayl": 50.7, "Debye_temperature_from_the_elastic_constants_in_K": 299, "least_lattice_thermal_conductivity_at_300_K_by_Cahill's_model_in_W/(m_K)": 0.75, "lattice_thermal_conductivity_at_300_K_by_Slack's_formula_in_W/(m_K)": null}, "structure": {"cell": {"a": 6.314}, "sites": [["Ni", "8c", 0.25, 0.25, 0.25], ["Hf", "4a", 0, 0, 0], ["Sn", "4b", 0.5, 0.5, 0.5]], "relaxed_in": "LAK", "starting_structure": "a measured one from the Crystallography Open Database"}, "notes_on_the_results": {"notes": ["Sound, from the elastic constants by VASP's LAK: in a polycrystal 4.63 km/s lengthwise and 2.28 in shear, from a bulk modulus of 159 GPa, a shear modulus of 56.8 GPa and a density of 10.94 g/cm³. Its acoustic impedance is 50.7 MRayl.", "The three waves' speeds in km/s are 4.26, 2.82 and 2.82 along a. Over all directions they range from 1.65 to 5.02.", "Debye temperature: 299 K, from a mean speed of 2.52 km/s, which is over the single crystal's directions and weights the slowest waves most.", "Cahill's model gives 0.75 W/(m K) at 300 K for the conductivity that its lattice would have as a glass, which is roughly the least that it could have.", "In LAK it is a metal, whose electrons carry and scatter heat, so Slack's estimate is left out."]}, "run_times": {"this_calculation": ["The learned potential PET-OMat, finite-difference Hessian to precondition DFT's relaxation, 2 runs (4 atoms): 8 s each on 4 vCPUs (AMD EPYC).", "VASP, LAK relaxation in a fixed cell for the elastic constants (4 atoms, 17×17×17 k-mesh, 5 steps): 23 min on 32 vCPUs (AMD EPYC).", "VASP, LAK relaxation in a fixed cell for the elastic constants (4 atoms, 17×17×17 k-mesh, 3 steps): 28 min on 16 vCPUs (Intel Xeon).", "Together these used 20 vCPU-hours."]}}